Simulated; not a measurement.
{"title": "A matched pair for the selective deposition of Mo: Mo(CO)₆, with SiMe₂(NMe₂)₂ as the inhibitor, on W(110) and on Si₃N₄", "precursor": "Mo(CO)₆ [hexacarbonylmolybdenum]", "inhibitor": "SiMe₂(NMe₂)₂ [bis(dimethylamino)dimethylsilane]", "co-reactant": "H₂ [hydrogen]", "series": ["Selective deposition: each precursor, after SiMe₂(NMe₂)₂ [bis(dimethylamino)dimethylsilane], on two surfaces. The first is bare W(110), and the second is amorphous Si₃N₄ with 4.3 NH₂ and 4.3 NH per nm²", "Selective deposition: Mo(CO)₆ [hexacarbonylmolybdenum], after each inhibitor, on two surfaces. The first is bare W(110), and the second is amorphous Si₃N₄ with 4.3 NH₂ and 4.3 NH per nm²"], "method": "Plane-wave PAW DFT, on periodic slabs. Learned potentials quenched any glass and proposed the poses and paths, and r²SCAN+rVV10 refined the lowest, so it gives the structures, bond lengths and charges. The other functionals' energies are single points on those structures, with hybrids only where the slab has a gap. A lower pose or path may exist, and only a few sorts of first reaction were searched. On a layer those were up to three sorts at what is left of the surface, and one attack on the inhibitor.", "known_errors": "Such calculations failed our test of whether they predict a measured selectivity. A kinetic rule, which we fixed beforehand, turned their energies into a call of growth on one surface, on the other, or with no selectivity. It was right for 22 of 50 published cases (44%), where always saying “no selectivity” is right for 25. Of the 25 selective cases it got 6 and had 3 backwards, and it called 9 of the other 25 selective. Where all the functionals agreed it was right for 19 of 38. On 24 further cases it got 11, as does that same guess. This tests the slabs, the energies and that rule together, and says nothing of any one energy's accuracy. The simpler comparisons of rates that are given here weren't tested themselves, and neither they nor the methods' agreement should be read as a forecast of whether or where a film grows. Each surface is one small, ideal patch, which is taken to stay as it is. A rate is that of the most reactive site that was found, however scarce, so a face with few such sites can seem as reactive as one with many. Steps, grain boundaries, dirt, later reactions, the precursor's decomposition in the gas and the growth of nuclei are left out, so a ratio of first steps' rates isn't a film's selectivity. This method's transition states missed our check against measurements: r²SCAN+rVV10 put 18 of 19, mostly of small molecules on silicon and metals, lower against the gas than experiments do, and was off by 0.38 eV on average (76% of their mean size, or 3.7 decades in a rate at 250 °C), and rev-vdW-DF2 by 0.30 eV (59%). A second check judged r²SCAN+rVV10's mean errors by pass marks that we fixed beforehand. Its measurements are mostly of small molecules, and its desorptions mostly of weakly bound ones, near 200 K. The 55 free-energy barriers to desorption from metals were 22% off, mostly too high, which passes, but is no better than guessing one value for all (rev-vdW-DF2 was 30% off, mostly too low, and misses). Without Au and Ag r²SCAN+rVV10's error is 32%, which would miss. The 31 on bare oxides and graphite were 18% off, which passes (rev-vdW-DF2 was 29% off, and misses). The 20 prefactors of desorption were 1.5 decades off, mostly too high, which only just passes, but is no better than guessing one value for all. The 16 free-energy barriers to a first reaction on metals were 26% off, mostly too low, which misses (rev-vdW-DF2 was 26% off, mostly too low, and misses). The 14 free-energy barriers to a layer's decomposition on metals were 51% off, mostly too high, which misses, and is no better than guessing one value for all (rev-vdW-DF2 was 50% off, and misses). The worst was four times too high, in a perfect layer that left its fragments no free site, and 3 more layers gave no value. The 10 chances that a precursor reacts at a collision were 4.2 decades off, too high in 8, which misses, and is no better than guessing one value for all (rev-vdW-DF2 was 4.0 decades off, too high in 8, and misses). About half of those references are our estimates from the dose that saturates a face, whereas the calculation is for its best site. The 12 chances that H₂ or CH₄ reacts at a collision with a metal were 1.6 decades off, too high in 12, which passes (rev-vdW-DF2 was 1.0 decades off, too high in 10, and passes). The 43 full layers' densities were 27% off, which misses. On metals the outcome was right for 42 of 43 molecules that react on heating, and 18 of 27 that leave whole, which misses. Another 5 of its slowest cases hadn't ended. No rate was checked for a precursor of Mo, Ru or Hf, on a native oxide, or for any precursor on a layer. The Si₃N₄ slab isn't in its lowest form. The values here count from the slab as it was prepared, unless they say otherwise.", "definitions": "Energies are electronic ones, in eV, with no zero-point term. A binding energy, a top and a reaction energy count from the surface and the molecule apart, and are negative where they lie lower. A reaction's top is its highest saddle, or what stands in for one, and its products may lie higher still. Its barrier is that top above the whole molecule's bound state, as it's given. No barrier was searched between that state and the gas or a path's start, so the desorption barrier is taken as the binding's size. A reaction's values are those of the site where its path was followed, and its product may lie lower at another. A table of the fastest reaction's rates takes each method's own fastest at each temperature. But on a layer each reaction's way in from the gas was followed too, and gives the top where it's the harder step. A layer's loss counts from the intact layer, with any co-reactant apart. It's that of one of the better-held molecules, so a weaker one may go sooner, and the last ones later. A method that has no value for it is given r²SCAN+rVV10's in the fates. Those and the uptakes are a freshly dosed layer's, before any co-reactant. A star marks what is bound to the surface, and ·H a molecule or ligand that has taken up a hydrogen.", "rates": {"about": "Rates are by transition-state theory, from each named method's energies on r²SCAN+rVV10's structures, with a value for each temperature. The spread is the range of the methods' logarithms. rev-vdW-DF2 and optB88-vdW are close kin, so their agreement shows little. Gases are ideal, with their translation, rigid rotation, symmetry number and spin. Calculated vibrations are r²SCAN+rVV10's harmonic ones, of the whole molecule and of the surface's light atoms that it engages. A small imaginary one counts as real, and any under 50 cm⁻¹ is raised to that. Estimated vibrations come from a rule of ours, which turns a gas's rigid motions into soft vibrations and is fitted to calculated ones, so their prefactors are only typical ones. On 919 calculated states, most of them outside that fit, it misses the free energy's thermal part by 12% on average (about 13-fold in a rate at 280 °C), and by far more with bulky ligands, so it's shifted to match a like calculated state where there is one. For a bulky precursor that is bonded or reacting on an insulator's layer, that shift instead comes from fits of ours to how tightly its structure is held, made on about 4,000 calculated states. With each face left out in turn, they miss those states' thermal part by 5% on average (about threefold in a rate at 250 °C). They're less sure in the most crowded states, and at a top that is no saddle. On a conductor's layer the same fits are used, and are less sure, since they were made on insulators. They're corrected there by half of their mean miss on the clean face, for that precursor or else for others. Every site is taken to cover 0.2 nm², to match the calculated one, to ignore its neighbours and to trap each molecule that strikes it while it's empty. Desorption follows from that by detailed balance. “At once” marks a constant over kT/h, about 10¹³ s⁻¹, where this theory fails and no spread is given. A reaction's rate is how fast an unreacted site is converted for good, if that were its only reaction. A product can fall back until its by-product leaves, or until a further step uses it up, which is assumed to take a second. Only the time that a site spends unreacted is counted, unless a reaction's note says otherwise, so a rate can exceed that step's. A reaction with no barrier, whose product lies below the bound molecule, is taken straight from the gas, with no wait as that molecule, so its rate is an upper limit. A layer's group that leaves as a molecule counts as lost only once it's in the gas. An H atom that splits off an arriving molecule on a metal is assumed not to return. The rate includes the wait for a molecule, so it can't exceed the collisions, and methods that all reach that limit may still differ on the barrier. Tunnelling, other conformers and a weakly bound molecule's free gliding are left out, so the spread isn't the whole error. These are single steps on an ideal face, and not rates of growth.", "celsius": [150, 250, 350], "pressures_Pa": {"precursor": 10, "inhibitor": 100, "co-reactant": 100}}, "surfaces": {"W(110)": {"is": "bare W(110)", "work_function_eV": {"r²SCAN+rVV10": 4.99}}, "Si₃N₄": {"is": "amorphous Si₃N₄ with 4.3 NH₂ and 4.3 NH per nm²", "note": "This is one patch of 1.2 nm² of one glass, whose sites differ from each other and from other patches'. Its top has tetrahedra that share an edge, which may be unusually reactive.", "slab's_band_edges_from_the_vacuum_eV": {"r²SCAN+rVV10": {"highest_filled": -4.53, "lowest_empty": -0.76}, "HSE06-D3(BJ)": {"highest_filled": -5.15, "lowest_empty": -0.75}}}}, "precursor_on_the_clean_surfaces": {"W(110)": {"cell": "1.13 nm², 64 atoms before the gas, 3×3 k-points and 540 eV", "doubts": ["Some of these results are doubtful; see the notes after them."], "whole_molecule": {"held_by": "8 bonds between its C and the face's W, 4 bonds between its Mo and the face's W and 4 bonds between its O and the face's W", "shortest_distances_Å": {"its C to the face's W": 2.01, "its Mo to the face's W": 2.74, "its O to the face's W": 2.05}, "its_most_stretched_bond": "Mo–C, by 27%", "bader_charge_of_the_bound_molecule_e": -3.26, "binding_energy_eV": {"r²SCAN+rVV10": -5.52, "rev-vdW-DF2": -4.76, "optB88-vdW": -4.43, "spread": "1.09 eV (20%)"}, "vibrations": "calculated", "desorption": {"log10_prefactor_per_second_at_250_C": 19.9, "log10_rate_constant_per_second": {"r²SCAN+rVV10": [-46.4, -33.7, -25.1], "rev-vdW-DF2": [-37.3, -26.3, -18.9], "optB88-vdW": [-33.3, -23.1, -16.2], "spread": [13.1, 10.6, 8.9]}}}, "fastest_reaction_by_r²SCAN+rVV10_at_250_C": {"equation": "Mo(CO)₆ → Mo(CO)₅* + CO*", "doubts": ["Some of these results are doubtful; see the notes after them."], "sort": "scission of its Mo–CO bond", "lengths_at_its_top_Å": {"Mo–C, parting": 2.58}, "bader_charge_of_the_gas's_atoms_at_its_end_e": -3.26, "reaction_energy_eV": {"r²SCAN+rVV10": -6.22, "rev-vdW-DF2": -5.41, "optB88-vdW": -5.06, "spread": "1.16 eV (19%)"}, "vibrations": "calculated and estimated", "notes_on_the_results": {"doubts": ["A constrained structure stands in for its transition state, so its rate is rough.", "Its reaction energy is that of a lower form of the product, to which no way was calculated."]}}, "notes_on_the_results": {"doubts": ["The bound molecule has a bond far longer than in the gas (Mo–C, by 27%), so it's only loosely called whole."]}}, "Si₃N₄": {"whole_molecule": {"held_by": "1 hydrogen bond between its O and the face's H", "shortest_distances_Å": {"its O to the face's H": 2.25}, "bader_charge_of_the_bound_molecule_e": -0.04, "binding_energy_eV": {"r²SCAN+rVV10": -0.55, "rev-vdW-DF2": -0.41, "optB88-vdW": -0.62, "HSE06-D3(BJ)": -0.67, "ωB97M-V": -0.6, "spread": "0.26 eV (47%)"}, "vibrations": "calculated", "desorption": {"log10_prefactor_per_second_at_250_C": 16.8, "log10_rate_constant_per_second": {"r²SCAN+rVV10": [11.6, 12.6, "at once"], "rev-vdW-DF2": ["at once", "at once", "at once"], "optB88-vdW": [10.7, 11.9, 12.7], "HSE06-D3(BJ)": [10.1, 11.4, 12.3], "ωB97M-V": [10.9, 12.1, 12.8]}}}, "fastest_reaction_by_r²SCAN+rVV10_at_250_C": {"equation": "Mo(CO)₆ → Mo(CO)₅* + CO", "sort": "loss of its CO to the gas", "lengths_at_its_top_Å": {"Mo–C, parting": 2.66, "Mo–N, forming": 2.89}, "reaction_energy_with_the_by_product_in_the_gas_eV": {"r²SCAN+rVV10": -0.04, "rev-vdW-DF2": 0.04, "optB88-vdW": -0.15, "HSE06-D3(BJ)": -0.2, "ωB97M-V": -0.19, "spread": "0.24 eV"}, "desorption_barrier_of_the_by_product_eV": {"r²SCAN+rVV10": 0.32, "rev-vdW-DF2": 0.29, "optB88-vdW": 0.37, "HSE06-D3(BJ)": 0.35, "ωB97M-V": 0.32, "spread": "0.08 eV (25%)"}, "vibrations": "calculated", "log10_prefactor_per_second_at_250_C": 12.6}, "other_reactions": [{"equation": "Mo(CO)₆ → MoC₆O₆(NH₂)*, with what it took from the face in brackets", "doubts": ["Some of these results are doubtful; see the notes after them."], "r²SCAN+rVV10": {"reaction_energy_eV": -0.6}, "notes_on_the_results": {"doubts": ["Its reaction energy is that of a lower form of the product, to which no way was calculated."]}}]}}, "inhibitor_on_the_clean_surfaces": {"W(110)": {"cell": "1.13 nm², 64 atoms before the gas, 3×3 k-points and 510 eV", "whole_molecule": {"held_by": "2 bonds between its N and the face's W", "shortest_distances_Å": {"its N to the face's W": 2.38}, "its_most_stretched_bond": "Si–N, by 5%", "bader_charge_of_the_bound_molecule_e": -0.11, "binding_energy_eV": {"r²SCAN+rVV10": -1.95, "rev-vdW-DF2": -1.6, "optB88-vdW": -1.61, "spread": "0.35 eV (18%)"}, "vibrations": "calculated", "desorption": {"log10_prefactor_per_second_at_250_C": 20.9, "log10_rate_constant_per_second": {"r²SCAN+rVV10": [-1.4, 2.9, 5.7], "rev-vdW-DF2": [2.7, 6.2, 8.5], "optB88-vdW": [2.5, 6.1, 8.4], "spread": [4.1, 3.3, 2.8]}}}, "fastest_reaction_by_r²SCAN+rVV10_at_250_C": {"equation": "SiMe₂(NMe₂)₂ → C₆H₁₇N₂Si* + H*, by C–H scission", "sort": "scission of one of its C–H bonds", "lengths_at_its_top_Å": {"C–H, parting": 1.41}, "bader_charge_of_the_gas's_atoms_at_its_end_e": -0.96, "vibrations": "calculated and estimated", "log10_prefactor_per_second_at_250_C": 12.4}, "other_reactions": [{"equation": "SiMe₂(NMe₂)₂ → SiMe₂(NMe₂)* + NMe₂*", "doubts": ["Some of these results are doubtful; see the notes after them."], "notes_on_the_results": {"doubts": ["On its path the molecule comes near its periodic image, so the values include that contact.", "Its reaction energy is that of a lower form of the product, to which no way was calculated."]}}]}, "Si₃N₄": {"whole_molecule": {"held_by": "1 hydrogen bond between its N and the face's H", "shortest_distances_Å": {"its N to the face's H": 2.31}, "bader_charge_of_the_bound_molecule_e": 0.0, "binding_energy_eV": {"r²SCAN+rVV10": -0.75, "rev-vdW-DF2": -0.66, "optB88-vdW": -0.92, "HSE06-D3(BJ)": -0.81, "ωB97M-V": -0.87, "spread": "0.26 eV (35%)"}, "vibrations": "calculated", "desorption": {"log10_prefactor_per_second_at_250_C": 18.2, "log10_rate_constant_per_second": {"r²SCAN+rVV10": [10.6, 12.0, 13.0], "rev-vdW-DF2": [11.7, 12.9, "at once"], "optB88-vdW": [8.6, 10.4, 11.7], "HSE06-D3(BJ)": [9.9, 11.5, 12.5], "ωB97M-V": [9.2, 11.0, 12.1], "spread": [3.1, 2.5, null]}}}, "fastest_reaction_by_r²SCAN+rVV10_at_250_C": {"equation": "N–H* + SiMe₂(NMe₂)₂ → N–SiMe₂(NMe₂)* + HNMe₂", "sort": "exchange of its NMe₂ with the face's N–H", "lengths_at_its_top_Å": {"N–H, parting": 1.69, "H–N, forming": 1.07, "Si–N, forming": 2.45}, "reaction_energy_with_the_by_product_in_the_gas_eV": {"r²SCAN+rVV10": -0.47, "rev-vdW-DF2": -0.41, "optB88-vdW": -0.56, "HSE06-D3(BJ)": -0.62, "ωB97M-V": -0.55, "spread": "0.21 eV (45%)"}, "desorption_barrier_of_the_by_product_eV": {"r²SCAN+rVV10": 0.43, "rev-vdW-DF2": 0.41, "optB88-vdW": 0.52, "HSE06-D3(BJ)": 0.48, "ωB97M-V": 0.45, "spread": "0.11 eV (26%)"}, "vibrations": "calculated", "log10_prefactor_per_second_at_250_C": 11.3}}}, "inhibitor_layers": {"W(110)": {"form": "a layer of SiC₄H₁₂N and C₂H₆N from SiMe₂(NMe₂)₂, held by Si–W and N–W bonds (SiMe₂(NMe₂)₂ → SiC₄H₁₂N* + C₂H₆N*)", "molecules_in_the_cell": 2, "molecules_per_nm2": 1.3, "height_Å": 4.6, "bonds_to_the_face_of_its_largest_fragment": {"Si–W": {"for_each_molecule": 2.0, "mean_Å": 2.73}, "N–W": {"for_each_molecule": 1.0, "mean_Å": 2.28}}, "share_of_the_face_hidden_from_above": 0.83, "widest_opening_from_above_Å": 2.0, "widest_opening_with_one_missing_Å": 6.2, "energy_of_adding_the_first_eV": {"r²SCAN+rVV10": -3.34, "rev-vdW-DF2": -3.0, "optB88-vdW": -2.93, "spread": "0.41 eV (12%)"}, "loss_by_heat": {"equation": "C₄H₁₂NSi* → CH₃* + C₃H₉NSi*", "doubts": ["Only the scission of one of each molecule's Si–C bonds was searched. Its other bonds may part far sooner.", "Some of these results are doubtful; see the notes after them."], "reaction_energy_eV": {"r²SCAN+rVV10": 0.48, "rev-vdW-DF2": 0.46, "optB88-vdW": 0.49, "spread": "0.03 eV (6%)"}, "vibrations": "calculated and estimated", "log10_rate_of_crossing_its_top_per_molecule_per_second": {"r²SCAN+rVV10": [4.2, 5.9, 7.0], "rev-vdW-DF2": [4.4, 6.0, 7.1], "optB88-vdW": [4.0, 5.7, 6.9], "spread": [0.4, 0.3, 0.2]}, "notes_on_the_results": {"doubts": ["By r²SCAN+rVV10 at 250 °C its product mostly falls back, so its rate of crossing is an upper limit on its decomposing by this path.", "In C₄H₁₂NSi* → CH₃* + C₃H₉NSi* nothing was followed to the gas. Its products lie where the path ended, which may be far above their lowest places. So the molecule may decompose nearly as fast as it crosses that top."]}}}, "Si₃N₄": {"no_layer": "No layer was built, since by r²SCAN+rVV10 the whole molecule leaves within a second even at 100 °C, and no reaction that was found would leave a lasting product within an hour at 1 kPa and up to 400 °C."}}, "precursor_on_a_full_layer": {"W(110)": {"note": "These take the layer as given, though r²SCAN+rVV10 doesn't show it to stay at 150 or 250 or 350 °C.", "cell": "1.48 nm², with 138 atoms in the slab and its layer, 2×2 k-points and a cutoff of 540 eV", "not_searched": ["No attack on the inhibitor was searched, since none of the usual sorts suits it and this precursor."], "whole_molecule": {"held_by": "no bond or hydrogen bond, going by distances", "shortest_distances_Å": {"its O to an inhibitor's H": 2.59}, "height_of_its_Mo_above_the_undisturbed_layer's_highest_heavy_atom_Å": 3.2, "bader_charge_of_the_bound_molecule_e": -0.04, "binding_energy_eV": {"r²SCAN+rVV10": -0.46, "rev-vdW-DF2": -0.35, "optB88-vdW": -0.55, "spread": "0.20 eV (43%)"}, "vibrations": "estimated", "desorption": {"log10_rate_constant_per_second": {"r²SCAN+rVV10": [12.3, "at once", "at once"], "rev-vdW-DF2": ["at once", "at once", "at once"], "optB88-vdW": [11.2, 12.2, 12.9]}}}, "notes_on_the_results": {"doubts": ["The whole precursor binds more strongly once it has entered between the inhibitors, which is listed as a reaction."]}}}, "precursor_on_a_layer_with_one_molecule_missing": {"W(110)": {"note": "These take the layer as given, though r²SCAN+rVV10 doesn't show it to stay at 150 or 250 or 350 °C.", "cell": "1.48 nm², with 111 atoms in the slab and its layer, 2×2 k-points and a cutoff of 540 eV", "doubts": ["Some of these results are doubtful; see the notes after them."], "not_searched": ["No further reaction was searched, since in the learned potential the precursor reacts freely with the face itself."], "whole_molecule": {"held_by": "bonding of its C to the face's W, bonding of its O to the face's W and bonding of its Mo to the face's W", "shortest_distances_Å": {"its C to the face's W": 2.06}, "height_of_its_Mo_above_the_undisturbed_layer's_highest_heavy_atom_Å": -1.0, "bader_charge_of_the_bound_molecule_e": -3.35, "binding_energy_eV": {"r²SCAN+rVV10": -5.24, "rev-vdW-DF2": -4.55, "optB88-vdW": -4.32, "spread": "0.92 eV (18%)"}, "vibrations": "estimated", "desorption": {"log10_prefactor_per_second_at_250_C": 20.0, "log10_rate_constant_per_second": {"r²SCAN+rVV10": [-41.8, -30.0, -22.0], "rev-vdW-DF2": [-33.6, -23.3, -16.4], "optB88-vdW": [-30.8, -21.1, -14.5], "spread": [11.0, 8.9, 7.5]}}}, "fastest_reaction_by_r²SCAN+rVV10_at_250_C": {"equation": "Mo(CO)₆ → its products* (Mo–C parted)", "doubts": ["Some of these results are doubtful; see the notes after them."], "sort": "the reaction of a pose as DFT relaxed it", "reaction_energy_eV": {"r²SCAN+rVV10": -6.03, "rev-vdW-DF2": -5.23, "optB88-vdW": -5.01, "spread": "1.02 eV (17%)"}, "vibrations": "estimated", "notes_on_the_results": {"doubts": ["No barrier was found on the path to its product, so its rate is an upper limit.", "That nothing hinders its way from the gas is the learned potential's finding alone."]}}, "other_reactions": [{"equation": "Mo(CO)₆ → Mo(CO)₅* + CO*", "doubts": ["Some of these results are doubtful; see the notes after them."], "r²SCAN+rVV10": {"reaction_energy_eV": -5.86}, "notes_on_the_results": {"doubts": ["Its saddle wasn't followed down to the reactants and the products."]}}], "notes_on_the_results": {"doubts": ["It counts as whole here, but has taken so much charge from the surface that it has all but reacted."]}}}, "comparison": {"about": "These are calculated steps on ideal slabs, and no forecast of whether or where a film grows, even where the methods agree. A rule that we built on such steps called 22 of 50 published cases of selective deposition rightly (44%), where always saying “no selectivity” gets 25. What follows comes from the same states as the rates above. The precursor's uptake is how often an empty site gains it for at least a second. Where the bound molecule stays that long, every collision is assumed to count, less any that a calculated saddle before that state turns back. Otherwise it's the collisions times the chance of its likeliest reaction that leaves its central atom there. It has a range where a product can fall back or carry that atom off, or where the whole molecule, if it ignored its neighbours, would fill most sites but leaves within a second, as the further step that uses that state up takes a second or no time. Where r²SCAN+rVV10 has a by-product leave within that second, its calculated exit is the further step, and gives no range. By our own criterion the inhibitor stays where a lone molecule takes the layer's form within 100 s at 100 Pa, and then can't return to the gas within a second. A form that loses an H to a metal, or an acidic one to a bare metallic nitride's N or a metal's adsorbed O (whose hop to the metal is assumed), stays instead unless it's over 0.2 eV uphill in free energy, with that H adsorbed or gone as H₂ at 0.1 Pa, and always where we lack the H's energy. The layer is then taken to be complete, unless heat removes one of its molecules, or takes one over the top of a scission on a metal (other than a β hydrogen's), within a second, which may only thin it, and the precursor then has no rate. Nor has it where a form that wouldn't last crosses such a top, or loses one of two fragments other than H, sooner than it returns to the gas. Otherwise, where no form stays the surface is taken to be clean, though a few molecules may still break there, and where only another form does, whose layer wasn't calculated, the precursor has no rate. A layer is full by our own cut-off on what a further molecule gains, and a missing molecule's site is as it was before the inhibitor came. Further bonds, cross-links and reactions of a molecule's leftover ligands are left out, and only a few sorts of loss were searched. A form that has given off a by-product is assumed not to return, though on a hydroxylated oxide it might, by taking a neighbouring OH's proton.", "the_inhibitor's_fate": {"W(110)": {"note": "These leave out a possible way of decomposing, which wasn't searched.", "r²SCAN+rVV10": ["thins or decomposes", "thins or decomposes", "thins or decomposes"], "rev-vdW-DF2": ["thins or decomposes", "thins or decomposes", "thins or decomposes"], "optB88-vdW": ["thins or decomposes", "thins or decomposes", "thins or decomposes"]}, "Si₃N₄": {"r²SCAN+rVV10": ["reacts too slowly to stay", "reacts too slowly to stay", "reacts too slowly to stay"], "rev-vdW-DF2": ["reacts too slowly to stay", "reacts too slowly to stay", "reacts too slowly to stay"], "optB88-vdW": ["reacts too slowly to stay", "reacts too slowly to stay", "reacts too slowly to stay"], "HSE06-D3(BJ)": ["reacts too slowly to stay", "reacts too slowly to stay", "reacts too slowly to stay"], "ωB97M-V": ["reacts too slowly to stay", "reacts too slowly to stay", "reacts too slowly to stay"]}}, "log10_of_the_precursor's_uptake_on_W(110)_over_that_on_Si₃N₄": {"without the inhibitor": {"r²SCAN+rVV10": [11.8, 10.3, 9.3], "rev-vdW-DF2": [13.2, 11.5, 10.3], "optB88-vdW": [10.4, 9.2, 8.4], "spread": [2.8, 2.3, 1.9]}}, "at_250_C": {"the inhibitor": "By r²SCAN+rVV10, on W(110) the inhibitor thins or decomposes, and on Si₃N₄ it reacts too slowly to stay. On W(110) heat breaks up a better-held molecule of the layer in very roughly 10^-6 s (C₄H₁₂NSi* → CH₃* + C₃H₉NSi*, +0.5 eV), though its fragments may rejoin. What that leaves can differ from the calculated gap.", "without the inhibitor": "By r²SCAN+rVV10, on W(110) the precursor binds by 5.5 eV and stays, and is assumed to be taken up at every collision, which is an upper limit, as any barrier on its way in is left out. On W(110) its bound state already has a bond far longer than in the gas, and so is partly reacted. On Si₃N₄ the precursor is taken up by reacting (Mo(CO)₆ → Mo(CO)₅* + CO), at about 10^-6 s⁻¹. Its calculated uptake is at least tenfold faster on W(110) by all 3 methods."}}, "run_times": {"about": "Measured hours of all the calculations that this pair draws on, most of which other records share. A card is a GPU.", "programs": ["dft", "dft", "PET-MAD-S 1.6.0", "simple-dftd3 1.7"], "r²SCAN+rVV10": {"core_hours": 959.3}, "rev-vdW-DF2": {"core_hours": 116.18}, "optB88-vdW": {"core_hours": 97.48}, "HSE06-D3(BJ)": {"core_hours": 0.07, "card_hours": 0.07}, "ωB97M-V": {"core_hours": 0.17, "card_hours": 0.12}, "searches, and other runs": {"core_hours": 315.51, "card_hours": 0.13}}}